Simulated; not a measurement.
{"formula": "YCl3", "space_group": "C2/m", "property": "Seebeck coefficient against doping and temperature", "of": {"carriers": "holes"}, "method": {"name": "Boltzmann equation at a constant relaxation time, on HSE06's bands with spin–orbit coupling, as our own script fitted them to its levels and r²SCAN's", "program": "The DFT code and BoltzTraP2 26.3.1", "known_error": "In our only tests with gaps over 1 eV in r²SCAN, on three oxides and TiCoSb, whose gaps reach 2.2 eV, it fell short of all 14 measured coefficients, typically by a third."}, "notes": ["BoltzTraP2 interpolated the bands from 189 k-points that symmetry leaves distinct, and misses further points near the edges by about 1 meV.", "Each mass is that of one parabolic band with as many holes and the same conductivity or Seebeck coefficient.", "The values without an axis are for grains of all orientations side by side. In so low a symmetry the axes are the conductivity's principal ones, which are found anew at each doping and temperature.", "While one sign of carrier conducts, the coefficient depends on how the relaxation time changes with energy, and not on its length. The second set of values has scattering in proportion to the density of states, which in doped crystals missed measurements by more, nearly always falling short, and sometimes had the wrong sign.", "Doping only moves the Fermi level in the static crystal's bands, which is crude at 10²¹ per cm³. Phonon drag and polarons are left out, and whether the crystal can be so doped or so heated isn't calculated.", "The remaining notes are on the crystal's structure and ground state.", "A real form can lie above another if it is made at high pressure or temperature. DFT can also misrank two forms, as r²SCAN puts rutile above anatase, and hcp Co above bcc.", "The gap of a halide in r²SCAN+rVV10 is typically 25 to 35% too narrow, by our tests."], "caution": "Some of these results are doubtful; see the notes after them.", "structure": {"cell": {"a": 6.855, "b": 11.826, "c": 6.332, "beta": 110.98}, "sites": [["Y", "4g", 0, 0.1663, 0], ["Cl", "4i", 0.22, 0, 0.2527], ["Cl", "8j", 0.2408, 0.178, 0.755]], "relaxed_in": "r²SCAN+rVV10", "starting_structure": "a measured one from the Crystallography Open Database"}, "values": {"net_doping_per_cm3": [1e+18, 1e+19, 1e+20, 1e+21], "seebeck_coefficient_microvolt_per_K": {"300 K": [603, 406, 216, 76], "600 K": [703, 505, 310, 133], "900 K": [767, 568, 371, 185]}, "seebeck_coefficient_with_scattering_by_density_of_states_microvolt_per_K": {"300 K": [541, 343, 155, 16], "600 K": [633, 435, 239, 61], "900 K": [694, 496, 299, 110]}, "seebeck_coefficient_by_axis_microvolt_per_K": {"best conducting": {"300 K": [595, 398, 208, 73], "600 K": [694, 496, 301, 127], "900 K": [756, 558, 361, 175]}, "second": {"300 K": [643, 445, 255, 96], "600 K": [736, 537, 340, 148], "900 K": [786, 588, 390, 197]}, "third": {"300 K": [604, 406, 212, 58], "600 K": [700, 502, 306, 137], "900 K": [783, 585, 388, 211]}}, "conductivity_over_relaxation_time_1e18_per_ohm_m_s": {"300 K": [0.015, 0.15, 1.4, 10], "600 K": [0.01, 0.1, 0.99, 7.7], "900 K": [0.0067, 0.067, 0.66, 5.5]}, "conductivity_over_relaxation_time_by_axis_1e18_per_ohm_m_s": {"best conducting": {"300 K": [0.033, 0.32, 3.0, 20], "600 K": [0.021, 0.2, 2.0, 15], "900 K": [0.013, 0.13, 1.3, 10]}, "second": {"300 K": [0.0067, 0.067, 0.68, 7.1], "600 K": [0.0062, 0.062, 0.61, 5.4], "900 K": [0.0046, 0.046, 0.45, 4.0]}, "third": {"300 K": [0.0061, 0.061, 0.59, 3.7], "600 K": [0.004, 0.04, 0.38, 2.8], "900 K": [0.0027, 0.027, 0.26, 2.2]}}, "fermi_level_below_the_valence_band_top_eV": {"300 K": [-0.12, -0.06, 0.01, 0.12], "600 K": [-0.31, -0.19, -0.06, 0.08], "900 K": [-0.53, -0.35, -0.17, 0.02]}, "conductivity_mass_in_electron_masses": {"300 K": [1.9, 1.9, 2.0, 2.7], "600 K": [2.8, 2.8, 2.8, 3.7], "900 K": [4.2, 4.2, 4.3, 5.1]}, "seebeck_mass_in_electron_masses": {"300 K": [2.3, 2.3, 2.4, 2.6], "600 K": [2.5, 2.5, 2.6, 2.6], "900 K": [2.8, 2.8, 2.8, 2.8]}, "highest_power_factor_over_relaxation_time_1e10_W_per_m_K2_s": {"300 K": 7.6, "600 K": 15, "900 K": 19}, "doping_at_that_power_factor_per_cm3": {"300 K": 3e+20, "600 K": 6e+20, "900 K": 1e+21}, "seebeck_coefficient_at_that_power_factor_microvolt_per_K": {"300 K": 145, "600 K": 173, "900 K": 185}, "gap_of_these_bands_eV": 5.9}, "ground_state": {"method": "r²SCAN+rVV10", "program": "dft", "energy_above_hull_meV_per_atom": 29, "magnetic_order": "none"}, "notes_on_the_results": {"notes": ["The bands are r²SCAN's, corrected by a fit to HSE06's own levels at 53 k-points. Near the edges the fit misses a point that is left out of it by about 3 meV, on average.", "The bands have a gap of 5.90 eV, against a gap of 5.04 eV in r²SCAN with spin–orbit coupling.", "Within 0.3 eV of their top, the valence bands have maxima at Γ (one valley), at the zone-boundary point k = (0, 1, 0.5) (one valley, 0.23 eV lower), at a point near k = (0.42, 0, −0.47) (2 valleys, 0.27 eV lower) and at Γ (one valley, 0.29 eV lower). Here k is in the reciprocal axes of the conventional cell. Valleys with a barrier of under 15 meV between them count as one.", "The highest power factor is sought among the dopings of 10¹⁷ to 10²¹ per cm³ that give the coefficient the carriers' own sign, and leave the Fermi level within 0.5 eV of the gap. At 900 K it is still rising at one of those limits.", "The remaining notes are on the crystal's structure and ground state.", "The crystal lies 29 meV per atom above another structure of this formula, one from our own calculations in space group Cmcm."]}, "run_times": {"this_property": ["r²SCAN single point, 2 runs (8 atoms): 6 s (36 k-points) and 11 s (180 k-points) on 4 vCPUs (AMD EPYC).", "r²SCAN single point with band energies, 2 runs (8 atoms, 36 k-points): 7 s (bands at 10 k-points) and 17 s (bands at 97 k-points) on 4 vCPUs (AMD EPYC).", "r²SCAN+SOC single point with band energies, 4 runs (8 atoms, 36 k-points): from 7 s (bands at 10 k-points) to 27 s (bands at 169 k-points) on 16 vCPUs (AMD EPYC), summing to 55 s.", "Gaussian-process model of a hybrid's correction to the bands, 3 runs: 1 to 2 s each on 4 vCPUs (Intel Xeon), summing to 5 s.", "HSE06+SOC single point with band energies, 2 runs (8 atoms, 3×3×3 k-mesh, light settings): 56 s (bands at 19 k-points) and 74 s (bands at 24 k-points) on 16 vCPUs (AMD EPYC).", "BoltzTraP2, band interpolation and Boltzmann transport (8 atoms, 15 bands, 189 irreducible k-points): 5 s on 4 vCPUs (Intel Xeon).", "BoltzTraP2, band interpolation and search for valleys (8 atoms, 15 bands, 189 irreducible k-points): 2 s on 4 vCPUs (Intel Xeon).", "Together these used 53 vCPU-minutes."]}}